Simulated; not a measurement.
{"material": "amorphous Si₀.₆Al₀.₄O₀.₄N₀.₉₃ on 4H-SiC", "family": "amorphous insulators on GaN and silicon carbide", "design": {"channel": "4H-SiC", "host": "Si", "guest": "Al", "share": 0.4, "nitrogen": 0.7}, "what": "one cell of amorphous Si₀.₆Al₀.₄O₀.₄N₀.₉₃", "formula": "Al23N53O23Si34", "method": "Quenched from the melt with the learned potential PET-MAD, which also gave the vibrations, and relaxed with its cell in r²SCAN (our DFT code). The gap with vibrations is from one snapshot, so its difference from the gap at rest is noisy. A gap is at Γ. It passes over one filled level for every 20 anions, and up to as many empty ones that are spread over fewer than ten atoms. The optical permittivity is from r²SCAN in VASP.", "check_against_measurements": {"summary": "Barriers for holes were compared with 18 photoemission values from three groups, mostly of simple oxides on GaN. A change of insulator within one group's values was 0.63 eV off, against 1.03 eV for predicting no change, but among the metal oxides alone it was hardly better than predicting no change. Barriers for electrons failed the same check (1.6 eV off, no better than no change), and oxynitrides, the interface's own dipole and the other properties are unchecked.", "properties": {"barrier for holes": {"bar": "missed, with an error in a change of 0.63 eV, where 0.5 was allowed and predicting no change gives 1.03", "least_change_taken_as_resolved": "0.65 eV"}}, "failed": {"barrier for electrons": "an error in a change of 1.63 eV, against a bar of 0.50 and 1.60 for predicting no change"}}, "known_limit": "Against 12 measured cases on GaN and SiC, ten of this method's conduction edges were within about 0.8 eV, as often high as low. MgO's was about 3 eV too low, and that of an oxide of Al and Ti 1.5 eV too high. So a change in the barrier for electrons between insulators was no better than predicting none.", "caveats": ["By our own rule, a cell is partly crystallised if its cations' strongest Bragg peak is over half a perfect crystal's. Glassy ones have 0.15 to 0.4 of it, and some lie between.", "The hybrid's gaps of these glasses can miss those of real films by about 2 eV either way. Silica's is 9.9 eV against a measured 8.9 (Afanas'ev and Stesmans, 2000), and MgO's barriers on GaN are 2.3 eV for holes and 0.1 for electrons, against a measured 1.2 and 2.8 (Supardan and colleagues, 2019)."], "quench_ps": 14.4, "partly_crystallised": false, "density_g_cm3": 2.822, "optical_permittivity_zz": 3.447, "gap_ev": {"r2scan": 3.567, "hse06": 4.455, "dielectric_dependent_pbe0": 5.552, "dielectric_dependent_pbe0_with_vibrations": 5.26}, "cations": {"Al": {"anions_around": 4.087, "median_bond_angstrom": 1.868}, "Si": {"anions_around": 4.0, "median_bond_angstrom": 1.715}}, "largest_force_left_ev_angstrom": 0.03, "structure_from_learned_potential": {"lattice_angstrom": [[11.674, 0.0, 0.0], [0.0, 11.674, 0.0], [0.0, 0.0, 11.674]], "sites_fractional": [["O", 0.3279, 0.4512, 0.5735], ["N", 0.0572, 0.9523, 0.2375], ["N", 0.676, 0.8449, 0.1399], ["Al", 0.2542, 0.3539, 0.675], ["Al", 0.5155, 0.7197, 0.4097], ["Si", 0.5686, 0.8967, 0.061], ["N", 0.2443, 0.2005, 0.9161], ["N", 0.0751, 0.2726, 0.2171], ["Al", 0.2038, 0.9284, 0.1797], ["N", 0.4834, 0.9799, 0.1464], ["Al", 0.0089, 0.2409, 0.355], ["Si", 0.5592, 0.4657, 0.4108], ["N", 0.196, 0.4033, 0.3573], ["Al", 0.07, 0.5231, 0.6771], ["Si", 0.9279, 0.6149, 0.1087], ["N", 0.3668, 0.669, 0.6313], ["Si", 0.0041, 0.3546, 0.1227], ["Si", 0.0097, 0.8338, 0.5132], ["O", 0.0454, 0.7736, 0.3904], ["Al", 0.8004, 0.3997, 0.4125], ["Si", 0.8217, 0.0057, 0.4299], ["Si", 0.209, 0.3292, 0.2281], ["N", 0.739, 0.3517, 0.7103], ["Si", 0.0432, 0.8039, 0.2505], ["N", 0.8982, 0.1206, 0.3304], ["N", 0.7185, 0.7963, 0.9115], ["Al", 0.2331, 0.7394, 0.6708], ["O", 0.6305, 0.2397, 0.9095], ["N", 0.7959, 0.4422, 0.9122], ["N", 0.5242, 0.8181, 0.5383], ["N", 0.8276, 0.5596, 0.3942], ["N", 0.0396, 0.082, 0.9746], ["N", 0.9493, 0.3472, 0.4523], ["O", 0.898, 0.7556, 0.5467], ["N", 0.23, 0.39, 0.0877], ["Si", 0.6197, 0.3673, 0.635], ["N", 0.0819, 0.8492, 0.8853], ["Si", 0.4571, 0.7789, 0.6609], ["Si", 0.6484, 0.3544, 0.2314], ["Si", 0.2801, 0.6942, 0.2763], ["O", 0.958, 0.4715, 0.763], ["O", 0.5515, 0.7524, 0.7586], ["Al", 0.0787, 0.4427, 0.4577], ["Si", 0.5929, 0.7321, 0.8889], ["N", 0.1555, 0.6308, 0.7596], ["O", 0.7903, 0.9154, 0.3283], ["N", 0.4311, 0.0602, 0.8368], ["N", 0.6507, 0.3927, 0.4946], ["N", 0.6584, 0.7164, 0.3348], ["Al", 0.076, 0.6953, 0.9092], ["N", 0.4875, 0.1817, 0.0542], ["Si", 0.8233, 0.1905, 0.2148], ["O", 0.9075, 0.1822, 0.6324], ["N", 0.0286, 0.504, 0.1447], ["Si", 0.6742, 0.8512, 0.2856], ["Si", 0.4318, 0.5462, 0.6034], ["O", 0.7242, 0.1084, 0.1675], ["O", 0.6277, 0.9939, 0.9709], ["Si", 0.4343, 0.1663, 0.5833], ["N", 0.973, 0.9895, 0.7678], ["N", 0.7223, 0.039, 0.7758], ["Al", 0.9511, 0.4734, 0.9164], ["O", 0.3818, 0.5847, 0.848], ["N", 0.7796, 0.3163, 0.2766], ["Al", 0.8042, 0.4891, 0.7472], ["N", 0.3115, 0.9937, 0.282], ["N", 0.9376, 0.7526, 0.1613], ["O", 0.1163, 0.1263, 0.3938], ["Si", 0.0987, 0.9221, 0.7494], ["Al", 0.2689, 0.1189, 0.3634], ["O", 0.5595, 0.2332, 0.6354], ["N", 0.8541, 0.9463, 0.9775], ["Al", 0.5479, 0.1091, 0.9182], ["Si", 0.2453, 0.5551, 0.8553], ["N", 0.946, 0.6242, 0.9618], ["Si", 0.1803, 0.0713, 0.9487], ["N", 0.6259, 0.4886, 0.2854], ["Si", 0.9603, 0.2038, 0.9763], ["O", 0.4735, 0.3926, 0.9225], ["Si", 0.8762, 0.6199, 0.5194], ["O", 0.6284, 0.3826, 0.0868], ["Al", 0.8698, 0.0964, 0.7433], ["Si", 0.4985, 0.509, 0.8458], ["Al", 0.7569, 0.3018, 0.8547], ["N", 0.3133, 0.2227, 0.2405], ["O", 0.8032, 0.5772, 0.6291], ["N", 0.2142, 0.0133, 0.8086], ["N", 0.4084, 0.7675, 0.293], ["Si", 0.7314, 0.5988, 0.2858], ["N", 0.7075, 0.0186, 0.5173], ["N", 0.2606, 0.9987, 0.0445], ["N", 0.5561, 0.2458, 0.2697], ["N", 0.3279, 0.2127, 0.6768], ["Al", 0.7069, 0.5191, 0.0172], ["Si", 0.1837, 0.5311, 0.1037], ["N", 0.488, 0.5738, 0.4708], ["Al", 0.5787, 0.1143, 0.1823], ["Si", 0.7383, 0.94, 0.8867], ["O", 0.2806, 0.577, 0.1937], ["N", 0.181, 0.7744, 0.2069], ["O", 0.014, 0.5667, 0.5368], ["Si", 0.5421, 0.3056, 0.0035], ["N", 0.0406, 0.335, 0.9703], ["Si", 0.018, 0.0272, 0.3495], ["N", 0.5225, 0.4724, 0.6991], ["N", 0.2309, 0.4119, 0.8288], ["N", 0.384, 0.1887, 0.4484], ["O", 0.8716, 0.2006, 0.8659], ["O", 0.4326, 0.4006, 0.3661], ["N", 0.8917, 0.2519, 0.097], ["N", 0.1858, 0.6018, 0.9782], ["N", 0.1134, 0.3821, 0.6111], ["N", 0.9597, 0.9674, 0.4714], ["Al", 0.9786, 0.301, 0.5994], ["Al", 0.6403, 0.082, 0.6479], ["Al", 0.3128, 0.4921, 0.4157], ["N", 0.5968, 0.5888, 0.9211], ["Si", 0.4324, 0.9107, 0.2755], ["Si", 0.1964, 0.3346, 0.9495], ["N", 0.5613, 0.939, 0.3466], ["Si", 0.9796, 0.9558, 0.9125], ["O", 0.4936, 0.8173, 0.9664], ["O", 0.2578, 0.6313, 0.4003], ["N", 0.4971, 0.0367, 0.5903], ["N", 0.7833, 0.5826, 0.1422], ["O", 0.3474, 0.8412, 0.7393], ["Al", 0.3613, 0.0956, 0.1247], ["Al", 0.3516, 0.9294, 0.8632], ["N", 0.1173, 0.8436, 0.6231], ["Al", 0.8124, 0.8136, 0.0603], ["Si", 0.3122, 0.1347, 0.7969], ["Si", 0.4278, 0.2625, 0.3313], ["Si", 0.5692, 0.9512, 0.4954]]}, "structure_after_r2scan": {"lattice_angstrom": [[11.744, 0.052, 0.051], [0.052, 11.782, -0.045], [0.051, -0.045, 11.423]], "sites_fractional": [["O", 0.3309, 0.4539, 0.5741], ["N", 0.0584, 0.9512, 0.2337], ["N", 0.6776, 0.8459, 0.1403], ["Al", 0.2559, 0.3563, 0.6733], ["Al", 0.5135, 0.7218, 0.4104], ["Si", 0.571, 0.8969, 0.0616], ["N", 0.2415, 0.2003, 0.9186], ["N", 0.0738, 0.2754, 0.2238], ["Al", 0.2063, 0.9264, 0.1778], ["N", 0.4855, 0.9831, 0.1465], ["Al", 0.0058, 0.2376, 0.3638], ["Si", 0.5558, 0.4676, 0.407], ["N", 0.1982, 0.4092, 0.3568], ["Al", 0.0722, 0.5228, 0.6764], ["Si", 0.9279, 0.6132, 0.1042], ["N", 0.3667, 0.6697, 0.6355], ["Si", 0.0037, 0.3556, 0.1268], ["Si", 0.0093, 0.8317, 0.5121], ["O", 0.0429, 0.7718, 0.3857], ["Al", 0.7999, 0.4013, 0.4162], ["Si", 0.8229, 0.0031, 0.4293], ["Si", 0.2079, 0.3293, 0.2306], ["N", 0.7396, 0.3495, 0.7047], ["Si", 0.0441, 0.804, 0.2442], ["N", 0.8974, 0.1184, 0.3329], ["N", 0.7208, 0.7975, 0.9078], ["Al", 0.2321, 0.738, 0.6718], ["O", 0.6291, 0.2384, 0.902], ["N", 0.797, 0.4381, 0.9103], ["N", 0.5189, 0.8202, 0.5421], ["N", 0.8258, 0.5592, 0.3949], ["N", 0.0382, 0.0815, 0.9784], ["N", 0.9477, 0.3497, 0.4585], ["O", 0.8982, 0.7554, 0.5476], ["N", 0.227, 0.3906, 0.0894], ["Si", 0.618, 0.3687, 0.6339], ["N", 0.0821, 0.8492, 0.886], ["Si", 0.4537, 0.7789, 0.6673], ["Si", 0.6483, 0.3536, 0.2312], ["Si", 0.2805, 0.697, 0.2767], ["O", 0.9571, 0.4522, 0.7506], ["O", 0.5512, 0.7483, 0.7601], ["Al", 0.0782, 0.4417, 0.4569], ["Si", 0.5961, 0.7309, 0.8916], ["N", 0.1546, 0.6291, 0.7609], ["O", 0.7916, 0.9103, 0.3294], ["N", 0.4273, 0.0583, 0.8374], ["N", 0.6475, 0.3971, 0.4923], ["N", 0.6573, 0.7153, 0.3359], ["Al", 0.0758, 0.6943, 0.9089], ["N", 0.4884, 0.1808, 0.05], ["Si", 0.8227, 0.1914, 0.2179], ["O", 0.9231, 0.1873, 0.637], ["N", 0.0274, 0.5045, 0.1472], ["Si", 0.6749, 0.849, 0.2879], ["Si", 0.432, 0.5479, 0.6047], ["O", 0.7252, 0.1106, 0.1676], ["O", 0.6269, 0.9927, 0.9685], ["Si", 0.4353, 0.1679, 0.583], ["N", 0.9719, 0.987, 0.7667], ["N", 0.7235, 0.0425, 0.7741], ["Al", 0.9515, 0.465, 0.9114], ["O", 0.3807, 0.5834, 0.8535], ["N", 0.7765, 0.3148, 0.2814], ["Al", 0.8019, 0.4854, 0.7463], ["N", 0.3109, 0.9929, 0.2814], ["N", 0.94, 0.7521, 0.1524], ["O", 0.1161, 0.1242, 0.3943], ["Si", 0.0987, 0.9227, 0.7477], ["Al", 0.2689, 0.1191, 0.3628], ["O", 0.5586, 0.2362, 0.6338], ["N", 0.8529, 0.9477, 0.9778], ["Al", 0.5496, 0.1068, 0.9105], ["Si", 0.2452, 0.5546, 0.8589], ["N", 0.9481, 0.6155, 0.9533], ["Si", 0.1771, 0.0725, 0.948], ["N", 0.6246, 0.4897, 0.2801], ["Si", 0.9602, 0.2034, 0.9779], ["O", 0.4748, 0.3943, 0.9246], ["Si", 0.8763, 0.6207, 0.5204], ["O", 0.6323, 0.3771, 0.0835], ["Al", 0.8729, 0.0965, 0.7392], ["Si", 0.4986, 0.5108, 0.8492], ["Al", 0.7573, 0.2984, 0.852], ["N", 0.3119, 0.2217, 0.2374], ["O", 0.8043, 0.5805, 0.6344], ["N", 0.2104, 0.0174, 0.8042], ["N", 0.4076, 0.77, 0.2922], ["Si", 0.7302, 0.5977, 0.2857], ["N", 0.7077, 0.0183, 0.5167], ["N", 0.2647, 0.9936, 0.0365], ["N", 0.5546, 0.2471, 0.2671], ["N", 0.3293, 0.216, 0.6779], ["Al", 0.7081, 0.5172, 0.0166], ["Si", 0.1823, 0.5313, 0.1085], ["N", 0.4833, 0.5758, 0.4669], ["Al", 0.5801, 0.1168, 0.1771], ["Si", 0.7397, 0.9405, 0.8836], ["O", 0.2818, 0.5768, 0.1971], ["N", 0.1827, 0.7747, 0.2035], ["O", 0.013, 0.5673, 0.5367], ["Si", 0.5428, 0.3033, 0.0004], ["N", 0.0405, 0.3327, 0.97], ["Si", 0.019, 0.026, 0.3493], ["N", 0.5236, 0.4746, 0.7001], ["N", 0.2312, 0.4129, 0.8303], ["N", 0.384, 0.1894, 0.4467], ["O", 0.8711, 0.1983, 0.8677], ["O", 0.4309, 0.4017, 0.3629], ["N", 0.8933, 0.2532, 0.1008], ["N", 0.1853, 0.6044, 0.9832], ["N", 0.1184, 0.3853, 0.608], ["N", 0.9599, 0.9649, 0.4719], ["Al", 0.9768, 0.3165, 0.6153], ["Al", 0.6411, 0.0873, 0.6457], ["Al", 0.3133, 0.4986, 0.4136], ["N", 0.5981, 0.5886, 0.9238], ["Si", 0.4331, 0.9117, 0.2757], ["Si", 0.1953, 0.3347, 0.9503], ["N", 0.5616, 0.9346, 0.3484], ["Si", 0.979, 0.9556, 0.9141], ["O", 0.4986, 0.813, 0.9725], ["O", 0.2567, 0.6377, 0.4043], ["N", 0.4994, 0.0407, 0.5909], ["N", 0.7856, 0.5821, 0.1406], ["O", 0.344, 0.8396, 0.7492], ["Al", 0.3632, 0.0945, 0.1204], ["Al", 0.3417, 0.9339, 0.8725], ["N", 0.1186, 0.8413, 0.6207], ["Al", 0.8126, 0.816, 0.0587], ["Si", 0.3114, 0.1344, 0.7958], ["Si", 0.426, 0.2642, 0.3287], ["Si", 0.5694, 0.9494, 0.4989]]}, "run_times": ["r²SCAN and HSE06 on the channel's crystal in our DFT code (8 atoms): 8 s on 16 vCPUs (Intel Xeon).", "melt, quench and vibrations of the glass with PET-MAD, 6 runs (133 atoms): 3,503 to 4,142 s each on 4 vCPUs (AMD EPYC).", "r²SCAN relaxation of the glass in our DFT code, 5 runs (133 atoms): 135 to 203 s each on 16 vCPUs (Intel Xeon).", "levels of the glass in our DFT code, once with HSE06 and twice with dielectric-dependent PBE0, 5 runs (133 atoms): 244 to 558 s each on 16 vCPUs (Intel Xeon).", "r²SCAN relaxation of the glass in our DFT code, with no result: 449 s on 16 vCPUs (Intel Xeon).", "melt and quench of the insulator on the channel with PET-MAD, 10 runs (305 atoms): 1,590 to 4,075 s each on 16 vCPUs (AMD EPYC).", "r²SCAN relaxation of the stack in our DFT code, 10 runs (401 atoms): 188 to 336 s each on 16 vCPUs (Intel Xeon)."]}